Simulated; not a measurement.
{"formula": "SO3", "space_group": "P2_1/c", "property": "electric field gradients and quadrupole couplings", "method": {"name": "r²SCAN+rVV10", "program": "dft", "known_error": "In our tests on 74 crystals, 83 quadrupole couplings of various elements lay typically 10% from the measured ones, and within 25% four times in five, though small ones can be far off."}, "notes": ["The gradients are for atoms at rest. Vzz is the tensor's principal value of largest size. A coupling is the size of eQVzz/h, for the isotope's tabulated quadrupole moment Q (Stone, IAEA, INDC(NDS)-0833, 2021). A site's number counts its element's sites in the structure's order.", "The remaining notes are on the crystal's structure and ground state.", "The gap in r²SCAN+rVV10 is typically 20 to 30% too narrow, by our tests."], "values": {"sites": {"S": {"Vzz_1e21_V_per_m2": -10.9, "asymmetry": 0.42, "isotope": "33S", "quadrupole_coupling_size_MHz": 18.3, "highest_NQR_line_MHz": 9.41}, "O1": {"Vzz_1e21_V_per_m2": 17.4, "asymmetry": 0.66, "Vzz_axis": "at 28° to its shortest bond (to S)", "isotope": "17O", "quadrupole_coupling_size_MHz": 10.8, "highest_NQR_line_MHz": 3.02}, "O2": {"Vzz_1e21_V_per_m2": 11.5, "asymmetry": 0.12, "Vzz_axis": "towards a neighbouring S", "isotope": "17O", "quadrupole_coupling_size_MHz": 7.1, "highest_NQR_line_MHz": 2.13}, "O3": {"Vzz_1e21_V_per_m2": 11.5, "asymmetry": 0.1, "Vzz_axis": "towards a neighbouring S", "isotope": "17O", "quadrupole_coupling_size_MHz": 7.1, "highest_NQR_line_MHz": 2.13}}}, "structure": {"cell": {"a": 6.062, "b": 4.03, "c": 8.85, "beta": 109.95}, "sites": [["S", "4e", 0.1807, 0.024, 0.295], ["O", "4e", 0.0029, 0.2268, 0.6645], ["O", "4e", 0.2868, 0.1961, 0.4403], ["O", "4e", 0.2977, 0.6472, 0.7059]], "relaxed_in": "r²SCAN+rVV10", "starting_structure": "a measured one from the Crystallography Open Database"}, "ground_state": {"method": "r²SCAN+rVV10", "program": "dft", "energy_above_hull_meV_per_atom": 0, "magnetic_order": "none"}, "notes_on_the_results": {"notes": ["By Löwdin's projections, O1's p orbital along the axis of Vzz holds 1.35 electrons, and the two across it 1.77 each on average; O2's p orbital along the axis of Vzz holds 1.45 electrons, and the two across it 1.70 each on average; O3's p orbital along the axis of Vzz holds 1.45 electrons, and the two across it 1.70 each on average. These counts move charge from anions to cations, so they compare only between sites with like neighbours, and to about 0.03 electron. They can explain a change of tens of percent in a gradient, but no smaller one.", "The remaining notes are on the crystal's structure and ground state.", "Its volume ends 8% smaller than in the measured structure from which it began. The calculation leaves out thermal and zero-point expansion."]}, "run_times": {"this_property": ["r²SCAN+rVV10 single point with electric field gradients (16 atoms, 200 k-points): 4 s on 16 vCPUs (AMD EPYC).", "r²SCAN+rVV10 single point (16 atoms, 200 k-points): 13 s on 16 vCPUs (AMD EPYC).", "Together these used 4.5 vCPU-minutes."]}}